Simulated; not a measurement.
{"series": "Ions by the loss of NEtMe from Hf(NMe2)ₙ(NEtMe), in the gas", "what_changes": "the number of NMe2 ligands, n", "about": "These values are gathered from the members' own records, and the series may have further members that aren't given here. A pair of members is compared in the methods that have both. The methods disagree on it if two put it in opposite orders, each by more than any stated margin, and it's otherwise too close to tell if one is within that margin. Signs are counted likewise. A percentage is null where the mean size is within the margin. Agreement between methods doesn't show that they're right.", "quantities": [{"quantity": "the threshold at 0 K of dissociative attachment, with the electron on what is lost, in eV", "methods_and_checks": ["A threshold is the least energy that an electron has to bring for the parts at rest, with no barrier or resonance calculated, and a negative one means that the step gives out energy. Single points in PySCF, in a triple-zeta basis with diffuse functions (quadruple zeta for CCSD(T)), on ωB97X-D3(BJ) structures, with a shared spin–orbit shift and, unless the value is vertical, zero-point energy. A member may never have been made. Each ion has the lowest form that any start reached. Other isomers weren't searched for, and may lie lower. Thresholds of attachment aren't checked against measurements."], "members": [{"member": "e⁻ + Hf(NEtMe) → Hf + NEtMe⁻", "note": "One determinant may give only part of the spin–orbit lowering of the free Hf, so thresholds that produce it may be too high.", "ωB97M-V": 3.26, "PBE0-D3(BJ)": 3.35, "r²SCAN-D4": 3.31, "B2GP-PLYP-D3(BJ)": 3.43, "CCSD(T)": 3.36}, {"member": "e⁻ + Hf(NMe2)2(NEtMe) → Hf(NMe2)2 + NEtMe⁻", "ωB97M-V": 3.04, "PBE0-D3(BJ)": 3.24, "r²SCAN-D4": 3.39, "B2GP-PLYP-D3(BJ)": 3.21}, {"member": "e⁻ + Hf(NMe2)3(NEtMe) → Hf(NMe2)3 + NEtMe⁻", "ωB97M-V": 3.6, "PBE0-D3(BJ)": 3.46, "r²SCAN-D4": 3.34, "B2GP-PLYP-D3(BJ)": 3.64}], "agreement": {"margin": 0.05, "all methods": {"on_each_member's_sign": {"agree": 3, "disagree": 0}, "on_each_pair's_order": {"agree": 0, "disagree": 1, "too_close_to_tell": 2}}, "PBE0-D3(BJ) against ωB97M-V": {"on_each_member's_sign": {"agree": 3, "disagree": 0}, "on_each_pair's_order": {"agree": 3, "disagree": 0}, "mean_difference": 0.05, "mean_absolute_difference_as_percent_of_the_mean_size": 4.3, "mean_absolute_difference_in_changes_between_members_as_percent_of_their_mean_size": 60.7}, "r²SCAN-D4 against ωB97M-V": {"on_each_member's_sign": {"agree": 3, "disagree": 0}, "on_each_pair's_order": {"agree": 0, "disagree": 1, "too_close_to_tell": 2}, "mean_difference": 0.0467, "mean_absolute_difference_as_percent_of_the_mean_size": 6.7, "mean_absolute_difference_in_changes_between_members_as_percent_of_their_mean_size": 108.9}, "B2GP-PLYP-D3(BJ) against ωB97M-V": {"on_each_member's_sign": {"agree": 3, "disagree": 0}, "on_each_pair's_order": {"agree": 3, "disagree": 0}, "mean_difference": 0.127, "mean_absolute_difference_as_percent_of_the_mean_size": 3.8, "mean_absolute_difference_in_changes_between_members_as_percent_of_their_mean_size": 23.2}}}, {"quantity": "the threshold at 0 K of dissociative ionisation, in eV", "methods_and_checks": ["A threshold is the least energy that an electron has to bring for the parts at rest, with no barrier or resonance calculated, and a negative one means that the step gives out energy. Single points in PySCF, in a triple-zeta basis with diffuse functions (quadruple zeta for CCSD(T)), on ωB97X-D3(BJ) structures, with a shared spin–orbit shift and, unless the value is vertical, zero-point energy. A member may never have been made. Each ion has the lowest form that any start reached. Other isomers weren't searched for, and may lie lower. The check that follows covers only the members that are marked as within it. On 16 measured thresholds of dissociative ionisation (of halomethanes, three hydrides and three carbonyls), ωB97M-V is off by a mean of 0.25 eV (2.1%), which passes the limit of 3% that was set beforehand, as do its trends."], "members": [{"member": "e⁻ + Hf(NEtMe) → Hf⁺ + NEtMe + 2 e⁻", "note": "In ωB97M-V, Hf⁺ is a mixture of spins (⟨S²⟩ is 0.91, against 0.75 for a pure doublet), and no energy is corrected for that. One determinant may give only part of the spin–orbit lowering of the free Hf⁺, so thresholds that produce it may be too high.", "ωB97M-V": 10.28, "PBE0-D3(BJ)": 10.42, "r²SCAN-D4": 10.36, "B2GP-PLYP-D3(BJ)": 10.5, "CCSD(T)": 10.42}, {"member": "e⁻ + Hf(NMe2)2(NEtMe) → Hf(NMe2)2⁺ + NEtMe + 2 e⁻", "ωB97M-V": 9.48, "PBE0-D3(BJ)": 9.34, "r²SCAN-D4": 9.33, "B2GP-PLYP-D3(BJ)": 9.49}, {"member": "e⁻ + Hf(NMe2)3(NEtMe) → Hf(NMe2)3⁺ + NEtMe + 2 e⁻", "ωB97M-V": 9.4, "PBE0-D3(BJ)": 9.19, "r²SCAN-D4": 9.09, "B2GP-PLYP-D3(BJ)": 9.37}], "agreement": {"margin": 0.05, "all methods": {"on_each_member's_sign": {"agree": 3, "disagree": 0}, "on_each_pair's_order": {"agree": 3, "disagree": 0}}, "PBE0-D3(BJ) against ωB97M-V": {"on_each_member's_sign": {"agree": 3, "disagree": 0}, "on_each_pair's_order": {"agree": 3, "disagree": 0}, "mean_difference": -0.07, "mean_absolute_difference_as_percent_of_the_mean_size": 1.7, "mean_absolute_difference_in_changes_between_members_as_percent_of_their_mean_size": 39.8}, "r²SCAN-D4 against ωB97M-V": {"on_each_member's_sign": {"agree": 3, "disagree": 0}, "on_each_pair's_order": {"agree": 3, "disagree": 0}, "mean_difference": -0.127, "mean_absolute_difference_as_percent_of_the_mean_size": 1.9, "mean_absolute_difference_in_changes_between_members_as_percent_of_their_mean_size": 44.3}, "B2GP-PLYP-D3(BJ) against ωB97M-V": {"on_each_member's_sign": {"agree": 3, "disagree": 0}, "on_each_pair's_order": {"agree": 3, "disagree": 0}, "mean_difference": 0.0667, "mean_absolute_difference_as_percent_of_the_mean_size": 0.9, "mean_absolute_difference_in_changes_between_members_as_percent_of_their_mean_size": 28.4}}}, {"quantity": "the threshold at 0 K of dissociative attachment, with the electron on what remains, in eV", "methods_and_checks": ["A threshold is the least energy that an electron has to bring for the parts at rest, with no barrier or resonance calculated, and a negative one means that the step gives out energy. Single points in PySCF, in a triple-zeta basis with diffuse functions (quadruple zeta for CCSD(T)), on ωB97X-D3(BJ) structures, with a shared spin–orbit shift and, unless the value is vertical, zero-point energy. A member may never have been made. Each ion has the lowest form that any start reached. Other isomers weren't searched for, and may lie lower. Thresholds of attachment aren't checked against measurements."], "members": [{"member": "e⁻ + Hf(NMe2)2(NEtMe) → Hf(NMe2)2⁻ + NEtMe", "ωB97M-V": 3.7, "PBE0-D3(BJ)": 3.64, "r²SCAN-D4": 3.65, "B2GP-PLYP-D3(BJ)": 3.83}, {"member": "e⁻ + Hf(NMe2)3(NEtMe) → Hf(NMe2)3⁻ + NEtMe", "ωB97M-V": 4.06, "PBE0-D3(BJ)": 3.85, "r²SCAN-D4": 3.76, "B2GP-PLYP-D3(BJ)": 4.0}], "agreement": {"margin": 0.05, "all methods": {"on_each_member's_sign": {"agree": 2, "disagree": 0}, "on_each_pair's_order": {"agree": 1, "disagree": 0}}, "PBE0-D3(BJ) against ωB97M-V": {"on_each_member's_sign": {"agree": 2, "disagree": 0}, "on_each_pair's_order": {"agree": 1, "disagree": 0}, "mean_difference": -0.135, "mean_absolute_difference_as_percent_of_the_mean_size": 3.5, "mean_absolute_difference_in_changes_between_members_as_percent_of_their_mean_size": 41.7}, "r²SCAN-D4 against ωB97M-V": {"on_each_member's_sign": {"agree": 2, "disagree": 0}, "on_each_pair's_order": {"agree": 1, "disagree": 0}, "mean_difference": -0.175, "mean_absolute_difference_as_percent_of_the_mean_size": 4.5, "mean_absolute_difference_in_changes_between_members_as_percent_of_their_mean_size": 69.4}, "B2GP-PLYP-D3(BJ) against ωB97M-V": {"on_each_member's_sign": {"agree": 2, "disagree": 0}, "on_each_pair's_order": {"agree": 1, "disagree": 0}, "mean_difference": 0.035, "mean_absolute_difference_as_percent_of_the_mean_size": 2.4, "mean_absolute_difference_in_changes_between_members_as_percent_of_their_mean_size": 52.8}}}]}